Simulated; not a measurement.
{"formula": "CsTl2Bi", "space_group": "Pmmn", "property": "orbital make-up of the electronic states", "method": {"name": "r²SCAN+rVV10, with Löwdin's projections of the states", "program": "our DFT code", "known_error": "In our tests on 61 crystals, our DFT code and VASP agreed within 0.05 eV on a centre and 1 point on a share nine times in ten, but another choice of orbitals often changes a share by 10 to 60% of itself, and typically moves a centre by 0.1 eV, or by 0.3 for an early metal's d and 0.7 for a metal's p."}, "notes": ["Our DFT code projects the states on free atoms' orbitals, made orthogonal by Löwdin's method, and our own script averages over energy, so counts and shares are approximate.", "A shell's centre is the mean energy of the middle 80% of its filled states, over all its element's atoms, and its marks are the means around their 10% and 90% points. Its count includes its share of the bonds, so a formally empty shell has one too.", "Energies are from the Fermi level, and states are counted down to −17 eV. A shell may have gaps between its marks, so its centre is a mean and needn't be a level. Weight in a distant band can pull a mark far out, and the centre too.", "Densities of states are of both spins, and are converged to about 5%, except beside narrow peaks and in dips. Those at the Fermi level are averaged over about 0.1 eV, so beside a steep edge they take in its tail.", "The empty d shell of Cs isn't projected on, though those of Ca, Sr and Ba are. So the other atoms' figures take in part of that weight, and can read up to about a fifth higher than they would beside one of those three.", "The rest of the states lies in shells that aren't named, such as most elements' outer s, or in no orbital, as between the atoms. Most metals' empty p shells aren't projected on, so their neighbours' counts and shares take in part of that weight.", "These states are calculated without spin–orbit coupling, which would split Bi 6p, Cs 5p and Tl 6p."], "structure": {"origin_choice": 2, "cell": {"a": 5.384, "b": 7.247, "c": 8.015}, "sites": [["Cs", "2a", 0.25, 0.25, 0.0743], ["Tl", "4e", 0.25, 0.5163, 0.6564], ["Bi", "2b", 0.25, 0.75, 0.3173]], "relaxed_in": "r²SCAN+rVV10", "starting_structure": "a calculated one from the Alexandria database"}, "values": {"filled_shells": {"Cs 5p": {"electrons_per_atom": 5.9, "centre_eV": -10.13, "lower_mark_eV": -10.5, "upper_mark_eV": -9.9}, "Tl 6s": {"electrons_per_atom": 1.7, "centre_eV": -6.08, "lower_mark_eV": -7.8, "upper_mark_eV": -2.5}, "Tl 6p": {"electrons_per_atom": 1.5, "centre_eV": null, "lower_mark_eV": null, "upper_mark_eV": -0.8}, "Bi 6s": {"electrons_per_atom": 1.7, "centre_eV": -10.66, "lower_mark_eV": -12.4, "upper_mark_eV": -6.9}, "Bi 6p": {"electrons_per_atom": 3.5, "centre_eV": -2.17, "lower_mark_eV": -6.4, "upper_mark_eV": -0.9}}, "states_at_the_fermi_level_per_eV_per_atom": 0.07, "mean_states_per_eV_per_atom_in_ranges_from_the_fermi_level": {"−1.5 to 0 eV": 0.47, "−0.3 to 0 eV": 0.096, "0 to 0.3 eV": 0.092, "0 to 1.5 eV": 0.49}, "shares_at_the_fermi_level_percent": {"Tl 6p": 70, "Bi 6p": 14, "Tl 6s": 5, "Bi 6s": 3, "the rest": 7}, "states_at_the_fermi_level_per_eV_per_atom_of_its_element": {"Tl 6s": 0.007, "Tl 6p": 0.098, "Bi 6s": 0.009, "Bi 6p": 0.039}}, "ground_state": {"method": "r²SCAN+rVV10", "program": "our DFT code", "energy_above_hull_meV_per_atom": 34, "magnetic_order": "none"}, "notes_on_the_results": {"notes": ["Part of Tl 6p lies far down, among the s bands, which pull its lower mark down to −10.4 eV, and can pull its centre too, which comes out at −3.03 eV, so neither is given as a value.", "Within 1.5 eV of the Fermi level the density of states, per eV and atom and averaged over about 0.1 eV, is highest (0.98) at the upper end of that range. Within 1.5 eV of the Fermi level it is lowest (0.051) at −0.05 eV.", "The remaining notes are on the crystal's structure and ground state.", "The crystal lies 34 meV per atom above another structure of this formula, one built by analogy with a form of CsTl₂In, in space group P2_1/m."]}, "run_times": {"this_property": ["Our DFT code, r²SCAN+rVV10 single point with density of states (8 atoms, 175 k-points, 864-point k-mesh for the density of states): 13 s on 16 vCPUs (AMD EPYC)."]}}